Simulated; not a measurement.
{"series": "Wet etching by water, with 3 further water molecules: SiF₃ bound to N", "what_changes": "the group that leaves", "about": "These values are gathered from the members' own records, and the series may have further members that aren't given here. A pair of members is compared in the methods that have both. The methods disagree on it if two put it in opposite orders, each by more than any stated margin, and it's otherwise too close to tell if one is within that margin. Signs are counted likewise. A percentage is null where the mean size is within the margin. Agreement between methods doesn't show that they're right.", "quantities": [{"quantity": "the free-energy barrier at 25 °C, in kJ/mol, as the largest rise from the separate reactants, their complex or an intermediate", "methods_and_checks": ["Each cluster is a free molecule, whose name gives the bond that breaks after a dash, or as atoms 1 and 2 of its SMILES, and one step's rate isn't a film's etch rate. The functionals' values are def2-TZVPD single points by PySCF 2.15.1, in SMD water unless another continuum is named, on B3LYP-D4's structures, which a learned potential proposed, and with B3LYP-D4's vibrations. Any CCSD(T) is Psi4 1.11's DLPNO, with MP2's correction to the basis limit and ωB97M-V's solvation. The separate reactants are the cluster alone, and the etchant with its waters, each at 1 mol/L but for water, which is pure. Every method's barrier is along the path whose top is the lowest found by ωB97M-V, though it may start from a minimum beside that path, and every method's highest free energy is on that same path, which needn't be the lowest by the other methods. These calculations missed their check against measurements. ωB97M-V's barriers are 13 kJ/mol (17%) off on average for molecules in water, and order 49 of 53 clearly different pairs rightly, but its differences are about as far off as the measured ones are large. Against films' etch rates it's 27 kJ/mol (30%) off for Si, Ge and their compounds, and 44 (54%) too low for metals' oxides. It orders only 24 of 35 clear pairs of films rightly, and wrongly makes nitride faster than silica in dilute HF, and Ge slower than Si in H₂O₂."], "members": [{"member": "SiF₃–NH₂", "note": "Associative.", "ωB97M-V": 36.2, "PBE0-D3(BJ)": 39.6, "r²SCAN-D4": 35.5, "LC-ωPBE-D3(BJ)": 44.5, "CCSD(T)": 35.9, "ωB97M-V in C-PCM": 34.7}, {"member": "SiF₃–NHSiH₃", "note": "Associative.", "ωB97M-V": 25.3, "PBE0-D3(BJ)": 29.3, "r²SCAN-D4": 23.8, "LC-ωPBE-D3(BJ)": 29.0, "CCSD(T)": 30.8, "ωB97M-V in C-PCM": 31.2}, {"member": "SiF₃–N(SiH₃)₂", "note": "Associative.", "ωB97M-V": 31.1, "PBE0-D3(BJ)": 36.0, "r²SCAN-D4": 33.0, "LC-ωPBE-D3(BJ)": 32.8, "CCSD(T)": 45.9, "ωB97M-V in C-PCM": 42.5}, {"member": "SiF₃–NHSi(NH₂)₃", "note": "Associative. Its record lists a doubt.", "ωB97M-V": 56.4, "PBE0-D3(BJ)": 45.5, "r²SCAN-D4": 42.9, "LC-ωPBE-D3(BJ)": 52.6, "ωB97M-V in C-PCM": 56.9}, {"member": "SiF₃–NHSi(OH)₃", "note": "Associative.", "ωB97M-V": 17.9, "PBE0-D3(BJ)": 16.7, "r²SCAN-D4": 16.2, "LC-ωPBE-D3(BJ)": 20.0, "ωB97M-V in C-PCM": 25.9}, {"member": "SiF₃–NHSiF₃", "note": "Associative.", "ωB97M-V": 35.0, "PBE0-D3(BJ)": 31.7, "r²SCAN-D4": 29.3, "LC-ωPBE-D3(BJ)": 32.1, "ωB97M-V in C-PCM": 31.9}, {"member": "SiF₃–NHSi(CH₃)₃", "note": "Associative. Its record lists a doubt.", "ωB97M-V": 27.8, "PBE0-D3(BJ)": 30.4, "r²SCAN-D4": 25.2, "LC-ωPBE-D3(BJ)": 34.8, "ωB97M-V in C-PCM": 37.2}, {"member": "SiF₃–NHCH₃", "note": "Associative. Its record lists a doubt.", "ωB97M-V": 47.1, "PBE0-D3(BJ)": 49.9, "r²SCAN-D4": 45.8, "LC-ωPBE-D3(BJ)": 54.3, "CCSD(T)": 48.9, "ωB97M-V in C-PCM": 46.8}, {"member": "SiF₃–N(CH₃)₂", "note": "Associative. Its record lists a doubt.", "ωB97M-V": 43.8, "PBE0-D3(BJ)": 45.9, "r²SCAN-D4": 39.5, "LC-ωPBE-D3(BJ)": 48.9, "CCSD(T)": 46.1, "ωB97M-V in C-PCM": 42.2}, {"member": "SiF₃–N(CH₃)SiH₃", "note": "Associative. Its record lists a doubt.", "ωB97M-V": 40.9, "PBE0-D3(BJ)": 45.2, "r²SCAN-D4": 37.2, "LC-ωPBE-D3(BJ)": 41.1, "CCSD(T)": 55.6, "ωB97M-V in C-PCM": 60.4}, {"member": "SiF₃–NHBH₂", "note": "Associative. Its record lists a doubt.", "ωB97M-V": 52.0, "PBE0-D3(BJ)": 47.6, "r²SCAN-D4": 41.3, "LC-ωPBE-D3(BJ)": 45.5, "CCSD(T)": 61.7, "ωB97M-V in C-PCM": 60.4}], "agreement": {"margin": 4.0, "all methods": {"on_each_member's_sign": {"agree": 11, "disagree": 0}, "on_each_pair's_order": {"agree": 30, "disagree": 6, "too_close_to_tell": 19}}, "PBE0-D3(BJ) against ωB97M-V": {"on_each_member's_sign": {"agree": 11, "disagree": 0}, "on_each_pair's_order": {"agree": 39, "disagree": 1, "too_close_to_tell": 15}, "mean_difference": 0.391, "mean_absolute_difference_as_percent_of_the_mean_size": 10.6, "mean_absolute_difference_in_changes_between_members_as_percent_of_their_mean_size": 37.5}, "r²SCAN-D4 against ωB97M-V": {"on_each_member's_sign": {"agree": 11, "disagree": 0}, "on_each_pair's_order": {"agree": 41, "disagree": 1, "too_close_to_tell": 13}, "mean_difference": -3.98, "mean_absolute_difference_as_percent_of_the_mean_size": 11.5, "mean_absolute_difference_in_changes_between_members_as_percent_of_their_mean_size": 35.5}, "LC-ωPBE-D3(BJ) against ωB97M-V": {"on_each_member's_sign": {"agree": 11, "disagree": 0}, "on_each_pair's_order": {"agree": 40, "disagree": 1, "too_close_to_tell": 14}, "mean_difference": 2.01, "mean_absolute_difference_as_percent_of_the_mean_size": 11.7, "mean_absolute_difference_in_changes_between_members_as_percent_of_their_mean_size": 41.1}, "ωB97M-V in C-PCM against ωB97M-V": {"on_each_member's_sign": {"agree": 11, "disagree": 0}, "on_each_pair's_order": {"agree": 39, "disagree": 3, "too_close_to_tell": 13}, "mean_difference": 5.15, "mean_absolute_difference_as_percent_of_the_mean_size": 16.8, "mean_absolute_difference_in_changes_between_members_as_percent_of_their_mean_size": 57.3}, "CCSD(T) against ωB97M-V": {"on_each_member's_sign": {"agree": 7, "disagree": 0}, "on_each_pair's_order": {"agree": 15, "disagree": 2, "too_close_to_tell": 4}, "mean_difference": 6.93, "mean_absolute_difference_as_percent_of_the_mean_size": 17.8, "mean_absolute_difference_in_changes_between_members_as_percent_of_their_mean_size": 65.6}}}, {"quantity": "the path's highest free energy above the separate reactants at 25 °C, in kJ/mol", "methods_and_checks": ["Each cluster is a free molecule, whose name gives the bond that breaks after a dash, or as atoms 1 and 2 of its SMILES, and one step's rate isn't a film's etch rate. The functionals' values are def2-TZVPD single points by PySCF 2.15.1, in SMD water unless another continuum is named, on B3LYP-D4's structures, which a learned potential proposed, and with B3LYP-D4's vibrations. Any CCSD(T) is Psi4 1.11's DLPNO, with MP2's correction to the basis limit and ωB97M-V's solvation. The separate reactants are the cluster alone, and the etchant with its waters, each at 1 mol/L but for water, which is pure. Every method's barrier is along the path whose top is the lowest found by ωB97M-V, though it may start from a minimum beside that path, and every method's highest free energy is on that same path, which needn't be the lowest by the other methods. These calculations missed their check against measurements. ωB97M-V's barriers are 13 kJ/mol (17%) off on average for molecules in water, and order 49 of 53 clearly different pairs rightly, but its differences are about as far off as the measured ones are large. Against films' etch rates it's 27 kJ/mol (30%) off for Si, Ge and their compounds, and 44 (54%) too low for metals' oxides. It orders only 24 of 35 clear pairs of films rightly, and wrongly makes nitride faster than silica in dilute HF, and Ge slower than Si in H₂O₂."], "members": [{"member": "SiF₃–NH₂", "ωB97M-V": 21.4, "PBE0-D3(BJ)": 22.1, "r²SCAN-D4": 19.0, "LC-ωPBE-D3(BJ)": 22.5, "CCSD(T)": 26.9, "ωB97M-V in C-PCM": 29.2}, {"member": "SiF₃–NHSiH₃", "ωB97M-V": 25.3, "PBE0-D3(BJ)": 29.3, "r²SCAN-D4": 23.8, "LC-ωPBE-D3(BJ)": 29.0, "CCSD(T)": 30.8, "ωB97M-V in C-PCM": 31.2}, {"member": "SiF₃–N(SiH₃)₂", "ωB97M-V": 31.1, "PBE0-D3(BJ)": 36.0, "r²SCAN-D4": 33.0, "LC-ωPBE-D3(BJ)": 32.8, "CCSD(T)": 45.9, "ωB97M-V in C-PCM": 42.5}, {"member": "SiF₃–NHSi(NH₂)₃", "ωB97M-V": 23.7, "PBE0-D3(BJ)": 17.6, "r²SCAN-D4": 18.0, "LC-ωPBE-D3(BJ)": 22.3, "ωB97M-V in C-PCM": 26.7}, {"member": "SiF₃–NHSi(OH)₃", "ωB97M-V": 17.9, "PBE0-D3(BJ)": 16.7, "r²SCAN-D4": 15.9, "LC-ωPBE-D3(BJ)": 20.0, "ωB97M-V in C-PCM": 25.9}, {"member": "SiF₃–NHSiF₃", "ωB97M-V": 20.1, "PBE0-D3(BJ)": 26.4, "r²SCAN-D4": 19.2, "LC-ωPBE-D3(BJ)": 26.0, "ωB97M-V in C-PCM": 25.7}, {"member": "SiF₃–NHSi(CH₃)₃", "ωB97M-V": 26.2, "PBE0-D3(BJ)": 30.4, "r²SCAN-D4": 25.2, "LC-ωPBE-D3(BJ)": 29.8, "ωB97M-V in C-PCM": 37.2}, {"member": "SiF₃–NHCH₃", "ωB97M-V": 24.3, "PBE0-D3(BJ)": 26.0, "r²SCAN-D4": 22.2, "LC-ωPBE-D3(BJ)": 26.5, "CCSD(T)": 29.2, "ωB97M-V in C-PCM": 29.5}, {"member": "SiF₃–N(CH₃)₂", "ωB97M-V": 38.7, "PBE0-D3(BJ)": 45.9, "r²SCAN-D4": 37.8, "LC-ωPBE-D3(BJ)": 44.8, "CCSD(T)": 43.8, "ωB97M-V in C-PCM": 42.2}, {"member": "SiF₃–N(CH₃)SiH₃", "ωB97M-V": 40.9, "PBE0-D3(BJ)": 45.2, "r²SCAN-D4": 37.2, "LC-ωPBE-D3(BJ)": 41.1, "CCSD(T)": 55.6, "ωB97M-V in C-PCM": 60.4}, {"member": "SiF₃–NHBH₂", "ωB97M-V": 52.0, "PBE0-D3(BJ)": 47.6, "r²SCAN-D4": 38.9, "LC-ωPBE-D3(BJ)": 45.5, "CCSD(T)": 61.7, "ωB97M-V in C-PCM": 60.4}], "agreement": {"margin": 4.0, "all methods": {"on_each_member's_sign": {"agree": 11, "disagree": 0}, "on_each_pair's_order": {"agree": 31, "disagree": 0, "too_close_to_tell": 24}}, "PBE0-D3(BJ) against ωB97M-V": {"on_each_member's_sign": {"agree": 11, "disagree": 0}, "on_each_pair's_order": {"agree": 35, "disagree": 0, "too_close_to_tell": 20}, "mean_difference": 1.96, "mean_absolute_difference_as_percent_of_the_mean_size": 14.0, "mean_absolute_difference_in_changes_between_members_as_percent_of_their_mean_size": 42.6}, "r²SCAN-D4 against ωB97M-V": {"on_each_member's_sign": {"agree": 11, "disagree": 0}, "on_each_pair's_order": {"agree": 37, "disagree": 0, "too_close_to_tell": 18}, "mean_difference": -2.85, "mean_absolute_difference_as_percent_of_the_mean_size": 10.9, "mean_absolute_difference_in_changes_between_members_as_percent_of_their_mean_size": 32.9}, "LC-ωPBE-D3(BJ) against ωB97M-V": {"on_each_member's_sign": {"agree": 11, "disagree": 0}, "on_each_pair's_order": {"agree": 34, "disagree": 0, "too_close_to_tell": 21}, "mean_difference": 1.7, "mean_absolute_difference_as_percent_of_the_mean_size": 10.7, "mean_absolute_difference_in_changes_between_members_as_percent_of_their_mean_size": 33.6}, "ωB97M-V in C-PCM against ωB97M-V": {"on_each_member's_sign": {"agree": 11, "disagree": 0}, "on_each_pair's_order": {"agree": 36, "disagree": 0, "too_close_to_tell": 19}, "mean_difference": 8.12, "mean_absolute_difference_as_percent_of_the_mean_size": 27.8, "mean_absolute_difference_in_changes_between_members_as_percent_of_their_mean_size": 43.2}, "CCSD(T) against ωB97M-V": {"on_each_member's_sign": {"agree": 7, "disagree": 0}, "on_each_pair's_order": {"agree": 16, "disagree": 0, "too_close_to_tell": 5}, "mean_difference": 8.6, "mean_absolute_difference_as_percent_of_the_mean_size": 25.8, "mean_absolute_difference_in_changes_between_members_as_percent_of_their_mean_size": 38.4}}}, {"quantity": "the free energy of the whole reaction with the neutral reagent, between separate molecules with no explicit water at 25 °C, in kJ/mol", "methods_and_checks": ["Each cluster is a free molecule, whose name gives the bond that breaks after a dash, or as atoms 1 and 2 of its SMILES, and one step's rate isn't a film's etch rate. The functionals' values are def2-TZVPD single points by PySCF 2.15.1, in SMD water unless another continuum is named, on B3LYP-D4's structures, which a learned potential proposed, and with B3LYP-D4's vibrations. Any CCSD(T) is Psi4 1.11's DLPNO, with MP2's correction to the basis limit and ωB97M-V's solvation. The separate reactants are the cluster alone, and the etchant with its waters, each at 1 mol/L but for water, which is pure.", "Against eight measured equilibria, ωB97M-V's net reactions are 28 kJ/mol (109%) too favourable for the four in which HF replaces a borate's OH, and 6 (47%) off on average for the rest."], "members": [{"member": "SiF₃–NH₂", "ωB97M-V": -31.1, "PBE0-D3(BJ)": -29.2, "r²SCAN-D4": -34.6, "LC-ωPBE-D3(BJ)": -27.1, "CCSD(T)": -33.2, "ωB97M-V in C-PCM": -37.5}, {"member": "SiF₃–NHSiH₃", "ωB97M-V": -30.4, "PBE0-D3(BJ)": -28.5, "r²SCAN-D4": -34.3, "LC-ωPBE-D3(BJ)": -26.5, "CCSD(T)": -30.7, "ωB97M-V in C-PCM": -35.9}, {"member": "SiF₃–N(SiH₃)₂", "ωB97M-V": -38.2, "PBE0-D3(BJ)": -36.5, "r²SCAN-D4": -42.2, "LC-ωPBE-D3(BJ)": -33.6, "CCSD(T)": -39.1, "ωB97M-V in C-PCM": -42.2}, {"member": "SiF₃–NHSi(NH₂)₃", "ωB97M-V": -18.7, "PBE0-D3(BJ)": -16.4, "r²SCAN-D4": -21.6, "LC-ωPBE-D3(BJ)": -14.0, "CCSD(T)": -21.5, "ωB97M-V in C-PCM": -25.3}, {"member": "SiF₃–NHSi(OH)₃", "ωB97M-V": -31.3, "PBE0-D3(BJ)": -29.8, "r²SCAN-D4": -34.2, "LC-ωPBE-D3(BJ)": -28.2, "CCSD(T)": -32.3, "ωB97M-V in C-PCM": -35.0}, {"member": "SiF₃–NHSiF₃", "ωB97M-V": -52.2, "PBE0-D3(BJ)": -50.3, "r²SCAN-D4": -53.9, "LC-ωPBE-D3(BJ)": -50.1, "CCSD(T)": -51.5, "ωB97M-V in C-PCM": -57.0}, {"member": "SiF₃–NHSi(CH₃)₃", "ωB97M-V": -18.8, "PBE0-D3(BJ)": -16.1, "r²SCAN-D4": -22.2, "LC-ωPBE-D3(BJ)": -13.1, "CCSD(T)": -21.3, "ωB97M-V in C-PCM": -26.0}, {"member": "SiF₃–NHCH₃", "ωB97M-V": -38.4, "PBE0-D3(BJ)": -36.4, "r²SCAN-D4": -42.1, "LC-ωPBE-D3(BJ)": -33.9, "CCSD(T)": -40.1, "ωB97M-V in C-PCM": -38.9}, {"member": "SiF₃–N(CH₃)₂", "ωB97M-V": -48.0, "PBE0-D3(BJ)": -46.5, "r²SCAN-D4": -52.1, "LC-ωPBE-D3(BJ)": -43.3, "CCSD(T)": -49.2, "ωB97M-V in C-PCM": -43.1}, {"member": "SiF₃–N(CH₃)SiH₃", "ωB97M-V": -34.7, "PBE0-D3(BJ)": -34.2, "r²SCAN-D4": -38.9, "LC-ωPBE-D3(BJ)": -31.3, "CCSD(T)": -34.7, "ωB97M-V in C-PCM": -38.2}, {"member": "SiF₃–NHBH₂", "ωB97M-V": -55.1, "PBE0-D3(BJ)": -54.1, "r²SCAN-D4": -59.1, "LC-ωPBE-D3(BJ)": -53.2, "CCSD(T)": -54.7, "ωB97M-V in C-PCM": -60.8}], "agreement": {"margin": 4.0, "all methods": {"on_each_member's_sign": {"agree": 11, "disagree": 0}, "on_each_pair's_order": {"agree": 39, "disagree": 0, "too_close_to_tell": 16}}, "PBE0-D3(BJ) against ωB97M-V": {"on_each_member's_sign": {"agree": 11, "disagree": 0}, "on_each_pair's_order": {"agree": 44, "disagree": 0, "too_close_to_tell": 11}, "mean_difference": 1.72, "mean_absolute_difference_as_percent_of_the_mean_size": 4.8, "mean_absolute_difference_in_changes_between_members_as_percent_of_their_mean_size": 4.8}, "r²SCAN-D4 against ωB97M-V": {"on_each_member's_sign": {"agree": 11, "disagree": 0}, "on_each_pair's_order": {"agree": 44, "disagree": 0, "too_close_to_tell": 11}, "mean_difference": -3.48, "mean_absolute_difference_as_percent_of_the_mean_size": 9.6, "mean_absolute_difference_in_changes_between_members_as_percent_of_their_mean_size": 5.7}, "LC-ωPBE-D3(BJ) against ωB97M-V": {"on_each_member's_sign": {"agree": 11, "disagree": 0}, "on_each_pair's_order": {"agree": 45, "disagree": 0, "too_close_to_tell": 10}, "mean_difference": 3.87, "mean_absolute_difference_as_percent_of_the_mean_size": 10.7, "mean_absolute_difference_in_changes_between_members_as_percent_of_their_mean_size": 9.5}, "CCSD(T) against ωB97M-V": {"on_each_member's_sign": {"agree": 11, "disagree": 0}, "on_each_pair's_order": {"agree": 43, "disagree": 0, "too_close_to_tell": 12}, "mean_difference": -1.04, "mean_absolute_difference_as_percent_of_the_mean_size": 3.4, "mean_absolute_difference_in_changes_between_members_as_percent_of_their_mean_size": 9.9}, "ωB97M-V in C-PCM against ωB97M-V": {"on_each_member's_sign": {"agree": 11, "disagree": 0}, "on_each_pair's_order": {"agree": 40, "disagree": 0, "too_close_to_tell": 15}, "mean_difference": -3.91, "mean_absolute_difference_as_percent_of_the_mean_size": 13.3, "mean_absolute_difference_in_changes_between_members_as_percent_of_their_mean_size": 25.4}}}]}